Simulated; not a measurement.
{"formula": "Tl3Mn2SnF9", "space_group": "P-3m1", "property": "magnetocrystalline anisotropy and orbital moments", "method": {"name": "r²SCAN with spin–orbit coupling, in the projected form, by second variation", "program": "dft", "known_error": "On insulators with first-row d³ or high-spin d⁵ ions in our tests, it missed the measured anisotropy by up to 0.35 meV per magnetic atom. On eight of those in the DFT code, second variation missed by up to 0.13 meV, which was half of that crystal's measured value, and gave the wrong sign for one with a tiny anisotropy. r²SCAN has no unique form for spins that can tilt. On 60 random magnets with small cells, in the DFT code but with older PAW data and coarser k-meshes, the spin–orbit part in its multicollinear form, which we trust less, differed from the projected form's by a median of 21%, and had the other sign for 6. In the projected form, second variation came within 10% of self-consistent runs for 56 of the 58 of those that had both."}, "notes": ["In the calculated order, spins are opposed in all of the Mn–Mn pairs at 4.28 Å and in none at 6.12 Å. The real crystal's pattern can be another.", "With so heavy an element, second variation can be a third off a self-consistent result.", "The anisotropy is for 0 K, and includes the dipolar energy.", "An element's sites are numbered as they come in the structure.", "The remaining notes are on the crystal's structure and ground state.", "In our tests on five chlorides and bromides, the gap in r²SCAN with a U was up to 1.5 eV too narrow. We have tested no fluoride, whose gap may be several eV too narrow.", "With spin–orbit coupling a gap in r²SCAN+U is usually too narrow, so it needn't be nearer the real one than the gap without.", "r²SCAN+U can choose the wrong magnetic order, or give one to a crystal that really has none."], "caution": "Some of these results are doubtful; see the notes after them.", "values": {"anisotropy_constant_MJ_per_m3": -0.047, "anisotropy_energy_meV_per_magnetic_atom": -0.037, "easy_plane_at_right_angles_to": "c", "direction_is_clear_of_the_known_error": false}, "structure": {"cell": {"a": 6.123, "c": 7.779}, "sites": [["Tl", "1a", 0, 0, 0], ["Tl", "2d", "1/3", "2/3", 0.3047], ["Mn", "2d", "1/3", "2/3", 0.8445], ["Sn", "1b", 0, 0, 0.5], ["F", "3e", 0.5, 0, 0], ["F", "6i", 0.1715, 0.8285, 0.6918]], "relaxed_in": "r²SCAN+U (U = 1.7 eV on Mn)", "starting_structure": "a calculated one from the Alexandria database"}, "ground_state": {"method": "r²SCAN+U", "program": "dft", "energy_above_hull_meV_per_atom": 59, "magnetic_order": "antiferromagnetic"}, "notes_on_the_results": {"notes": ["Spin–orbit coupling is added to the collinear state by second variation. In r²SCAN the spin moments within atomic spheres are Mn ±4.20, F2 ±0.03 μB. This calculation leaves out the U, so its moments and gap differ from the ground state's. Without spin–orbit coupling, and on a rough k-mesh, the gap is about 2.2 eV.", "The spins come out lying in the plane at right angles to c. Along c they cost 0.0371 meV per magnetic atom more, so K = −0.047 MJ/m³. K is less than semilocal functionals usually miss by in an insulator, so which direction is easier isn't settled.", "In meV per magnetic atom, the energy along a less that along c is made of −0.0186 from spin–orbit coupling in second variation and −0.0186 from the dipolar fields between the atoms (without a sample's shape). Half the change in each element's spin–orbit energy is Tl −0.0077, Mn −0.0108, Sn −0.0018, F +0.0011. That splits what two elements cause together equally between them, and would add up to the first part if second order were exact.", "Orbital moments projected on orthogonalised (Löwdin) atomic orbitals are all under 0.002 μB.", "The dipolar part is summed over the spin density of the run without spin–orbit coupling. It leaves out each atom's field on itself, taking an atom to be all the points that lie nearest to it. With touching spheres as the atoms, it would be −0.0170 meV per magnetic atom, in place of −0.0186.", "In its projected form, r²SCAN sees the spin density only along the direction that is being tested, so a tilt of the spins away from that direction has no exchange field.", "The finest k-mesh has 288 points, with a smearing of 0.05 eV. The directions are compared by their free energies at that smearing. The PAW data and the cutoff, of 627 eV, are the defaults of the DFT code."]}, "run_times": {"this_property": ["r²SCAN single point (15 atoms, 36 k-points, spin-polarised): 41 s on 4 vCPUs (Intel Xeon).", "NumPy and SciPy, dipolar sum over the spin density: 27 s on 4 vCPUs (Intel Xeon).", "r²SCAN single point with force-theorem magnetic anisotropy, continued from the converged state, 2 runs (15 atoms, 36 k-points, spin-polarised): 1.9 min and 4.4 min (288-point k-mesh for the non-self-consistent bands) on 4 vCPUs (Intel Xeon).", "Together these used 30 vCPU-minutes."]}}